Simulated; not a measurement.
{"formula": "Rh3Pt8Cu2", "space_group": "P-1", "property": "magnetic ground state among collinear orders", "method": {"name": "r²SCAN", "program": "dft", "known_error": "On metals with no moment on V to Ni or in an f shell in our tests, it told rightly whether a magnet has a net moment or is an antiferromagnet in 4 of 7, gave moments to 7 of 18 that have no magnetic order, and made weak magnets' moments several times too large. Its competing phases and elements may have used any of our builds. Put on one zero, their energies agreed within 0.13 meV per atom in nine of ten, but about one magnetic run in fifty ended in another state."}, "notes": ["The values leave out spin–orbit coupling."], "values": {"magnetic_order": "none", "kind_of_order_is_decided_in_this_method": true, "net_moment_μB_per_formula_unit": 0.0}, "structure": {"cell": {"a": 4.728, "b": 6.126, "c": 7.224, "alpha": 94.92, "beta": 109.08, "gamma": 105.08}, "sites": [["Rh", "1a", 0, 0, 0], ["Rh", "2i", 0.309, 0.6113, 0.541], ["Pt", "2i", 0.0722, 0.1578, 0.3827], ["Pt", "2i", 0.1579, 0.308, 0.7734], ["Pt", "2i", 0.2303, 0.4576, 0.1532], ["Pt", "2i", 0.4556, 0.9278, 0.2988], ["Cu", "2i", 0.3852, 0.7708, 0.9247]], "relaxed_in": "r²SCAN", "starting_structure": "a calculated one from the Alexandria database"}, "ground_state": {"method": "r²SCAN", "program": "dft", "energy_above_hull_meV_per_atom": 49}, "notes_on_the_results": {"notes": ["No lower state came from starting with parallel or opposed spins. The first, coarse run had moments, which died in the relaxation."]}}